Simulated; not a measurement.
{"formula": "KPdF5", "space_group": "C2/c", "property": "refractive index and optical absorption", "method": {"name": "r²SCAN by independent particles, moved to HSE06's gap, without excitons, local fields, phonons or spin–orbit coupling", "program": "dft", "known_error": "In our tests on 54 crystals with direct gaps over 1.2 eV, it missed the refractive index measured below the gap by 3% on average, while Abbe numbers were about a quarter too high, and absorption near the edge was often only half the measured."}, "notes": ["If this gap lies between the filled and the empty d levels of Pd, excitations within that shell can absorb light far below it.", "The onsets share the error of HSE06's gap. We have no test on such crystals, and in our tests on nine compounds of Pd, Pt or Ir without moments, none an oxide, fluoride or chloride, HSE06 missed the measured gap by 0.3 eV on average, either way.", "Coordinates of k are in the reciprocal axes of the conventional cell."], "caution": "Some of these results are doubtful; see the notes after them.", "values": {"refractive_index_at_long_wavelengths": 1.63, "electronic_permittivity": 2.65, "refractive_index_at_589_nm": 1.68, "refractive_index_at_589_nm_by_polarisation": {"along b": 1.64, "at 16° from c": 1.67, "at 54° from a": 1.72}, "birefringence_at_long_wavelengths": 0.041, "birefringence_at_589_nm": 0.08, "abbe_number": 15, "onset_of_direct_absorption_at_1_per_μm_eV": 3.32, "onset_above_band_gap_eV": 0.58, "onset_of_direct_absorption_at_10_per_μm_eV": 3.38, "direct_absorption_at_589_nm_per_μm": 0, "efficiency_of_an_ideal_solar_cell_0.5_μm_thick_by_direct_absorption_percent": 3.2}, "structure": {"cell": {"a": 8.913, "b": 10.49, "c": 6.747, "beta": 128.31}, "sites": [["K", "4e", 0, 0.1253, 0.25], ["Pd", "4c", 0.25, 0.25, 0], ["F", "4e", 0, 0.6729, 0.25], ["F", "8f", 0.149, 0.0917, 0.0075], ["F", "8f", 0.2392, 0.3044, 0.2608]], "relaxed_in": "r²SCAN", "starting_structure": "a calculated one from the Alexandria database"}, "ground_state": {"method": "r²SCAN", "program": "dft", "energy_above_hull_meV_per_atom": 34, "magnetic_order": "none"}, "notes_on_the_results": {"notes": ["Every transition is moved up by 1.67 eV, which makes the least direct gap 2.79 eV, as in HSE06. The band gap in HSE06 is 2.73 eV, and without phonons nothing is absorbed between the two.", "The transition across r²SCAN's least direct gap, at the zone-boundary point k = (0, 1, 0), is forbidden or nearly so: its Kane energy 2|p|²/m is under 0.01 eV. No transition at that point up to 3.0 eV higher has a mean Kane energy of 1 eV.", "Direct absorption that is under 1 per μm, but can still matter in a thick piece, begins at the least direct gap of 2.79 eV.", "Some polarisation reaches 1 per μm at 3.25 eV, and at 4.34 eV all of them do, a spread of 1.08 eV. The first polarisation lies at 51° from c and the last at 17° from c, 68° apart.", "Up to 10 eV, the mean ε₂, smoothed by 0.1 eV, has 6 peaks, of which the lowest in energy and the most prominent are 1.0 at 3.5 eV, 3.2 at 6.3 eV, 7.7 at 7.3 eV and 1.3 at 8.0 eV.", "Sunlight (AM1.5G) offers 3.7 mA/cm² above the band gap of 2.73 eV, of which a film 500 nm thick on a mirror, with no reflection at its front, absorbs 1.4 by direct transitions. With only the radiative loss of a perfect absorber with that gap, a film's efficiency would be 3.2%. That is as uncertain as the absorption near the edge.", "The shift exceeds the gap that it corrects, so the strength of the absorption near the edge is uncertain.", "The remaining notes are on the crystal's structure and ground state.", "The crystal lies 34 meV per atom above another structure of this formula, one built by analogy in space group P2_12_12_1.", "In our tests on compounds of Rh, Ir, Pd, Pt or Au with oxygen or a halogen, so narrow a gap in r²SCAN was typically 45 to 65% narrower than HSE06's, which may itself be too wide."]}, "run_times": {"this_property": ["HSE06 single point with band energies (14 atoms, 60 k-points, bands at 4 k-points): 36 s on 16 vCPUs (Intel Xeon).", "r²SCAN single point with independent-particle optics (14 atoms, 75 k-points, 122 bands, k·p interpolation between the k-points): 2.4 min on 4 vCPUs (Intel Xeon).", "r²SCAN single point with independent-particle optics (14 atoms, 75 k-points, 1 k-point for the optics, 30 empty bands): 34 s on 4 vCPUs (Intel Xeon).", "Together these used 21 vCPU-minutes."]}}